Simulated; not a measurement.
{"formula": "WPd4Cu", "space_group": "Pmmm", "property": "plasma frequency and Fermi velocity", "method": {"name": "r²SCAN", "program": "The DFT code and BoltzTraP2 26.3.1", "known_error": "In our tests on 28 metals, its plasma frequencies missed the measured ones by 13% in the median and were mostly too high, most of all in the magnets Fe and FeSn, at 1.7 and 2.6 times the measured."}, "notes": ["BoltzTraP2 interpolated the bands from 972 irreducible k-points. The sums over the Fermi surface are at 300 K, without spin–orbit coupling. The plasma frequency is Drude's, unscreened. All electrons are taken to have one mean free path λ, which isn't calculated. Correlations that make electrons heavier are left out."], "values": {"plasma_frequency_eV": 5.23, "rms_fermi_velocity_1e5_m_per_s": 5.42, "resistivity_times_mean_free_path_1e-16_ohm_m2": 10.3, "lowest_plasma_frequency_eV": 4.12, "highest_plasma_frequency_eV": 6.61, "resistivity_times_mean_free_path_along_best_axis_1e-16_ohm_m2": 6.8, "resistivity_times_mean_free_path_along_worst_axis_1e-16_ohm_m2": 16.4}, "structure": {"cell": {"a": 2.746, "b": 3.921, "c": 8.044}, "sites": [["W", "1a", 0, 0, 0], ["Pd", "2q", 0, 0, 0.3338], ["Pd", "2t", 0.5, 0.5, 0.1667], ["Cu", "1h", 0.5, 0.5, 0.5]], "relaxed_in": "r²SCAN", "starting_structure": "a calculated one from the Alexandria database"}, "ground_state": {"method": "r²SCAN", "program": "dft", "energy_above_hull_meV_per_atom": 43, "magnetic_order": "none"}, "notes_on_the_results": {"notes": ["The plasma frequency is 6.61 eV along a, 4.62 along b and 4.12 along c, with a root mean square of 5.23. On their own k-mesh, these sums have 0.51 states per eV and atom at the Fermi level.", "The resistivity times λ is 6.80 × 10⁻¹⁶ Ω m² along a, 12.1 along b and 16.4 along c, with a harmonic mean of 10.3."]}, "run_times": {"this_property": ["r²SCAN single point with band energies, 3 runs (6 atoms, 512 k-points): from 19 s to 21 s (both of those: bands at 320 k-points) on 4 vCPUs (AMD EPYC), summing to 61 s.", "r²SCAN single point with band energies, 2 runs (6 atoms, 512 k-points): 8 s (bands at 392 k-points) and 13 s (bands at 972 k-points) on 16 vCPUs (AMD EPYC).", "BoltzTraP2, band interpolation and Boltzmann transport, 3 runs (6 atoms, 8 bands): from 6 s (159 irreducible k-points) to 10 s (972 irreducible k-points) on 4 vCPUs (AMD EPYC), summing to 24 s.", "Together these used 11 vCPU-minutes."]}}